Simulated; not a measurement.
{"formula": "Sr3SnSe4", "space_group": "P4/mmm", "property": "lattice thermal conductivity", "of": {"temperature_K": 300}, "method": {"name": "harmonic phonons by finite displacements in r²SCAN+rVV10", "program": "Our DFT code for the forces and phonopy 4.13 for the interpolation, with our own scripts for the force constants and sums", "known_error": "In our tests of r²SCAN, 11 of 136 crystals with a measured structure had an imaginary mode, and in 7 crystals whose lowest mode was at 20i to 73i cm⁻¹, VASP's lay within 9 cm⁻¹ of it."}, "notes": ["The values leave out spin–orbit coupling."], "caution": "Some of these results are doubtful; see the notes after them.", "structure": {"cell": {"a": 4.371, "c": 12.399}, "sites": [["Sr", "1a", 0, 0, 0], ["Sr", "2h", 0.5, 0.5, 0.2531], ["Sn", "1b", 0, 0, 0.5], ["Se", "1c", 0.5, 0.5, 0], ["Se", "1d", 0.5, 0.5, 0.5], ["Se", "2g", 0, 0, 0.2532]], "relaxed_in": "r²SCAN+rVV10", "starting_structure": "a calculated one, made by putting other elements into a structure from the Materials Project or the Crystallography Open Database and relaxing it with the learned potential PET-OMat"}, "values": {"conductivity_W_per_m_K": null}, "ground_state": {"method": "r²SCAN+rVV10", "program": "our DFT code", "energy_above_hull_meV_per_atom": 23, "magnetic_order": "none"}, "notes_on_the_results": {"notes": ["No conductivity was calculated, since the Boltzmann equation needs every phonon to be real.", "There are imaginary modes at 4 of the 6 wavevectors that were calculated. The lowest calculated mode is 78i cm⁻¹ at M. It has 56% of its kinetic energy on Se and 44% on Sn, and moves the atoms mostly perpendicular to c. Se moves furthest. So the crystal would distort at 0 K, unless zero-point motion prevents it. Heat can make such a structure stable, which harmonic phonons can't show.", "The remaining notes are on the crystal's structure and ground state.", "At its size, the gap in r²SCAN+rVV10 is typically 20 to 40% too narrow, by our tests, and can be under half the real one."]}, "run_times": {"this_property": ["Our DFT code, r²SCAN+rVV10 single point (8 atoms, 256 k-points): 33 s on 4 vCPUs (Intel Xeon).", "Our DFT code, r²SCAN+rVV10 single point, 32 runs: from 21 s (8 atoms, 256 k-points) to 75 s (16 atoms, 128 k-points) on 16 vCPUs (Intel Xeon), summing to 22 min.", "Our DFT code, r²SCAN DFPT permittivity and Born charges with their ground state (8 atoms, 144 k-points, 400-point k-mesh for the density and further k-points of its own for the field's response): 1.7 min on 16 vCPUs (Intel Xeon).", "phonopy, phonon spectrum and thermal properties from given force constants (8 atoms): 1 s on 4 vCPUs (Intel Xeon).", "phonopy, phonon density of states from given force constants (8 atoms): 1 s on 4 vCPUs (Intel Xeon).", "Together these used 6.4 vCPU-hours."]}}